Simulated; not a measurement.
{"formula": "ThCoGa", "space_group": "P-62m", "property": "Bader charges", "method": {"name": "r²SCAN, with Bader's analysis of the density", "program": "our DFT code", "known_error": "In our tests on over 100 crystals, our DFT code's and VASP's mean charges of an element differed by 0.01 e in the median, and by about 0.3 e at most, in perchlorates, where our DFT code's match a calculation with all the electrons."}, "notes": ["Sites are numbered by element in the order of the structure's list, and are given only where an element's atoms differ by 0.05 e or more.", "A Bader charge is not an oxidation state: in a salt it's usually smaller, and in an alloy it also counts how the atoms share the space.", "Our own script averages the atoms' charges, and gives any maximum of the density on a bond between two like atoms of a non-metal or metalloid to those atoms.", "Electrons between the atoms, as in an electride, count as an atom's unless the density has a maximum there.", "The values leave out spin–orbit coupling.", "The remaining notes are on the crystal's structure and ground state.", "r²SCAN puts the magnetic metals Cr, Fe and Co too low in energy beside many of their compounds, so one that has been made can seem unstable, most of all where that element is among its competing phases."], "structure": {"cell": {"a": 6.957, "c": 3.979}, "sites": [["Th", "3f", 0.4199, 0, 0], ["Co", "1a", 0, 0, 0], ["Co", "2d", "1/3", "2/3", 0.5], ["Ga", "3g", 0.7715, 0, 0.5]], "relaxed_in": "r²SCAN", "starting_structure": "a calculated one from the Open Quantum Materials Database"}, "values": {"mean_charges_e": {"Th": 1.37, "Co": -0.99, "Ga": -0.38}, "charges_of_unlike_sites_e": {"Co1": -0.8, "Co2": -1.08}, "mean_basin_volumes_Å3": {"Th": 22.1, "Co": 16.4, "Ga": 17.1}}, "ground_state": {"method": "r²SCAN", "program": "our DFT code", "energy_above_hull_meV_per_atom": 25, "magnetic_order": "none"}, "notes_on_the_results": {"notes": ["The remaining notes are on the crystal's structure and ground state.", "The crystal lies 25 meV per atom above another structure of this formula, one built by analogy with a form of CeCoGa, in space group C2/m."]}, "run_times": {"this_property": ["Our DFT code, r²SCAN single point with Bader charges (9 atoms, 637 k-points): 42 s on 4 vCPUs (AMD EPYC)."]}}